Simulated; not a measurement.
{"formula": "Fr3Hg2Cl7", "space_group": "I4/mmm", "property": "spin–orbit splittings at the band edges", "method": {"name": "r²SCAN with spin–orbit coupling", "program": "dft", "known_error": "In our tests on 11 semiconductors with no atom heavier than tellurium, r²SCAN's split-off energies were typically 5% under the measured ones (in Carrier and Wei, arXiv:cond-mat/0403409), while its gaps are usually too narrow, and its spin splittings have had only one test against measurement (Sakano et al., arXiv:1205.3005)."}, "notes": ["The bands, and so the gap, were made self-consistent with spin–orbit coupling, with no atom moved.", "The crystal has an inversion, which with time reversal keeps every level twofold, so no band's spins are split.", "Coordinates of k are in the reciprocal axes of the conventional cell.", "The remaining notes are on the crystal's structure and ground state.", "Nearly all the compounds of Fr from which the hull is built are copies of like elements' compounds, so a missing competing phase is likelier than usual."], "caution": "The crystal's structure or ground state is in some doubt; see the notes after the results.", "structure": {"cell": {"a": 5.339, "c": 27.52}, "sites": [["Fr", "2a", 0, 0, 0], ["Fr", "4e", 0, 0, 0.1806], ["Hg", "4e", 0, 0, 0.4029], ["Cl", "2b", 0, 0, 0.5], ["Cl", "4e", 0, 0, 0.3084], ["Cl", "8g", 0, 0.5, 0.0932]], "relaxed_in": "r²SCAN+rVV10", "starting_structure": "a guess, made by putting other elements into another crystal's structure, with its cell estimated from like compounds, by learned potentials and a fit to DFT's volumes"}, "values": {"r²SCAN_gap_without_the_coupling_eV": 0.9, "r²SCAN_gap_with_the_coupling_eV": 0.85, "valence_top_at": "zone-boundary point k = (0.5, 0.5, 0)", "conduction_bottom_at": "Γ", "valence_spin_splitting_meV": 0, "valence_spin_splitting_coefficient_α_eV_Å": 0, "conduction_spin_splitting_meV": 0, "conduction_spin_splitting_coefficient_α_eV_Å": 0}, "ground_state": {"method": "r²SCAN+rVV10", "program": "dft", "energy_above_hull_meV_per_atom": 1, "magnetic_order": "none"}, "notes_on_the_results": {"notes": ["Without the coupling, the valence edge at the zone-boundary point k = (0.5, 0.5, 0) has three levels within 122 meV. With it, the second pair of levels there lies 6.7 meV lower than the first, and the third 124 meV lower. The closest fit to one threefold level has a split-off energy of 7.6 meV. That doesn't count as a value, since unrelated levels can fit so small an energy by chance.", "Without the coupling, the conduction edge isn't a threefold level that lies clear of the other bands, so it gets no split-off energy.", "The remaining notes are on the crystal's structure and ground state.", "At its size, the gap in r²SCAN+rVV10 is typically 20 to 40% too narrow, by our tests, and can be under half the real one."]}, "run_times": {"this_property": ["r²SCAN single point, 2 runs (12 atoms): 13 s (25 k-points) and 28 s (100 k-points) on 4 vCPUs (Intel Xeon).", "r²SCAN single point with band energies (12 atoms, 64 k-points, bands at 51 k-points): 8 s on 16 vCPUs (AMD EPYC).", "r²SCAN single point with band energies (12 atoms, 64 k-points, bands at 14 k-points): 34 s on 4 vCPUs (Intel Xeon).", "r²SCAN+SOC single point with band energies (12 atoms, 49 k-points, with a search for the band edges over many further k-points): 5.5 min on 16 vCPUs (Intel Xeon).", "Together these used 95 vCPU-minutes."]}}